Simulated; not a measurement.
{"formula": "Sr2MgZn3Sn4", "space_group": "P-4m2", "property": "electric field gradients and quadrupole couplings", "method": {"name": "r²SCAN", "program": "dft", "known_error": "In our tests on 74 crystals, 83 quadrupole couplings of various elements lay typically 10% from the measured ones, and within 25% four times in five, though small ones can be far off."}, "notes": ["The gradients are for atoms at rest. Vzz is the tensor's principal value of largest size. A coupling is the size of eQVzz/h, for the isotope's tabulated quadrupole moment Q (Stone, IAEA, INDC(NDS)-0833, 2021). A site's number counts its element's sites in the structure's order.", "Spin–orbit coupling is left out, which can move the gradients at and beside Sn. In our tests it moved some heavy elements' by next to nothing, and Bi's in Bi₂Se₃ by over half."], "caution": "Some of these results are doubtful; see the notes after them.", "structure": {"cell": {"a": 4.658, "c": 11.586}, "sites": [["Sr", "2g", 0, 0.5, 0.255], ["Mg", "1a", 0, 0, 0], ["Zn", "1b", 0.5, 0.5, 0], ["Zn", "2g", 0, 0.5, 0.6339], ["Sn", "1c", 0.5, 0.5, 0.5], ["Sn", "1d", 0, 0, 0.5], ["Sn", "2g", 0, 0.5, 0.8597]], "relaxed_in": "r²SCAN", "starting_structure": "a calculated one from the Alexandria database"}, "values": {"sites": {"Sr": {"Vzz_1e21_V_per_m2": 2.07, "asymmetry": 0.39, "isotope": "87Sr", "quadrupole_coupling_size_MHz": 15.3, "highest_NQR_line_MHz": 2.52}, "Mg": {"Vzz_1e21_V_per_m2": -0.86, "asymmetry": 0.0, "isotope": "25Mg", "quadrupole_coupling_size_MHz": 4.15, "highest_NQR_line_MHz": 1.24}, "Zn1": {"Vzz_1e21_V_per_m2": -1.13, "asymmetry": 0.0, "Vzz_axis": "along c", "isotope": "67Zn", "quadrupole_coupling_size_MHz": 3.35, "highest_NQR_line_MHz": 1.0}, "Zn2": {"Vzz_1e21_V_per_m2": -2.56, "asymmetry": 0.04, "Vzz_axis": "along c (towards a neighbouring Sn)", "isotope": "67Zn", "quadrupole_coupling_size_MHz": 7.56, "highest_NQR_line_MHz": 2.27}, "Sn1": {"Vzz_1e21_V_per_m2": -17.8, "asymmetry": 0.0}, "Sn2": {"Vzz_1e21_V_per_m2": -19.1, "asymmetry": 0.0}, "Sn3": {"Vzz_1e21_V_per_m2": -9.58, "asymmetry": 0.4}}}, "ground_state": {"method": "r²SCAN", "program": "dft", "energy_above_hull_meV_per_atom": 7, "magnetic_order": "none"}, "notes_on_the_results": {"notes": ["At Sr, Mg, Sn1, Sn2 and Sn3, a coarser mesh of k-points may change the gradient by up to a quarter, or by 0.04 × 10²¹ V/m² where it is small."]}, "run_times": {"this_property": ["r²SCAN single point with electric field gradients, 2 runs (10 atoms): 17 s (768 k-points) and 26 s (1,568 k-points) on 16 vCPUs (AMD EPYC)."]}}